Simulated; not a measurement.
{"material": "amorphous Si₀.₆Hf₀.₄O₂ on InGaAs₂", "family": "amorphous insulators on silicon, germanium and other cubic channels", "design": {"channel": "InGaAs2", "host": "Si", "guest": "Hf", "share": 0.4, "nitrogen": 0}, "what": "band alignment of amorphous Si₀.₆Hf₀.₄O₂ and InGaAs₂(001), as the mean of 10 stacks", "method": "A stack is periodic, with two abrupt interfaces on InGaAs₂(001), and has no native oxide, interlayer, hydrogen or fixed charge. Both of the channel's faces end in Ga and In. The insulator has just enough extra anions to take the electrons of the faces' cut bonds. The channel is an unstrained, ordered cell of eight atoms, and not a random alloy. The insulator was melted and quenched between the faces by the learned potential PET-MAD, with every mass set to 25 u, under restraints that keep the channel whole, its back bonds free of anions, the anions apart and the film unpolarised. Then r²SCAN relaxed it for up to about eight steps at one k-point, with the channel's inner planes held, and lined up the two sides by the potentials at their atoms. The insulator's edges are medians over 6 cells of the glass alone, which PET-MAD quenched and r²SCAN relaxed. They are from PBE0 with 1/ε∞ of exact exchange, in one snapshot of PET-MAD's zero-point and 300 K vibrations. The channel's edges are HSE06's at r²SCAN's lattice, with the valence edge raised as spin–orbit coupling raises r²SCAN's. The code is our DFT code, but for the channel's lattice and spin–orbit shift and the glass's ε∞, which are VASP's. The optical permittivity is from r²SCAN in VASP.", "check_against_measurements": {"summary": "This method failed its check, against internal photoemission from one group on 12 channels and photoemission from seven groups on silicon. Between channels, a change in the insulator's conduction edge over the channel's valence edge was 0.68 eV off (root mean square), where 0.5 was allowed and predicting no change gives 0.70. A change of insulator was 0.69 eV off for electrons, against 0.64, and 0.87 for holes, against 0.92. Without silica, both were about twice as far off as predicting no change. Against internal photoemission, the conduction edges of insulators other than silica lay 0.5 eV too low on silicon, on average, and 0.5 eV too high on germanium. Barriers for holes were 0.7 eV too high on average, and Al₂O₃'s and HfO₂'s on silicon 0.9 to 2.3 eV too high. Nine of the alloy channels weren't compared, SiGe among them. The channel's gap, which the barrier for electrons subtracts, is unchecked, as are the density, the permittivity and the bonds.", "properties": {}}, "caveats": ["The potential feels no long-range field, and it sets where the ions near the interface end up, and so the interface's dipole. Melting eight pairs again in r²SCAN moved their mean barriers by up to 0.7 eV, and the standard errors leave that out.", "A stack has a gap if r²SCAN gives it over 0.3 eV at its one k-point. The others are averaged in, and the mean is unsound if they are the majority.", "By our own rule, a cell is partly crystallised if its cations' strongest Bragg peak is over half a perfect crystal's. Glassy ones have 0.15 to 0.4 of it, and some lie between.", "The hybrid's gaps of these glasses can miss those of real films by about 2 eV either way. Silica's is 9.9 eV against a measured 8.9 (Afanas'ev and Stesmans, 2000)."], "percent_of_stacks_with_a_gap": 100.0, "channel_gap_ev": 0.52, "values": {"electron_barrier_ev": 3.613, "hole_barrier_ev": 3.847, "insulator_gap_ev": 7.98, "density_g_cm3": 4.301, "optical_permittivity": 2.578}, "standard_errors_of_sampling": {"electron_barrier_ev": 0.166, "hole_barrier_ev": 0.125, "insulator_gap_ev": 0.139, "density_g_cm3": 0.071, "optical_permittivity": 0.025}, "standard_deviation_between_stacks_ev": 0.358, "with_the_glass_edges_from": {"r2scan": {"electron_barrier_ev": 2.863, "hole_barrier_ev": 1.932}, "hse06": {"electron_barrier_ev": 3.052, "hole_barrier_ev": 2.714}, "dielectric_dependent_pbe0_at_rest": {"electron_barrier_ev": 3.862, "hole_barrier_ev": 4.001}}, "partly_crystallised_but_counted_with_the_rest": {"stacks": "0 of 10", "cells_of_the_glass": "0 of 6"}, "definitions": "The barrier for holes is the channel's valence edge less the insulator's, and that for electrons is the insulator's conduction edge less the channel's. By our own rule, the glass's valence edge passes over one filled level for every 20 anions, which in oxides usually puts it 0.2 to 0.7 eV under the highest, and with nitrogen can put it further. Its conduction edge passes over up to as many empty levels that are spread over fewer than ten atoms.", "run_times": ["r²SCAN and HSE06 on the channel's crystal in our DFT code (8 atoms): 279 s on 16 vCPUs (AMD EPYC).", "melt, quench and vibrations of the glass with PET-MAD, 6 runs (105 atoms): 2,410 to 2,754 s each on 4 vCPUs (AMD EPYC).", "r²SCAN relaxation of the glass in our DFT code, 6 runs (105 atoms): 123 to 707 s each on 16 vCPUs (AMD EPYC, Intel Xeon).", "levels of the glass in our DFT code, once with HSE06 and twice with dielectric-dependent PBE0, 6 runs (105 atoms): 325 to 522 s each on 16 vCPUs (AMD EPYC).", "melt and quench of the insulator on the channel with PET-MAD, 10 runs (250 atoms): 879 to 1,473 s each on 16 vCPUs (AMD EPYC, Intel Xeon).", "r²SCAN relaxation of the stack in our DFT code, 10 runs (250 atoms): 295 to 1,118 s each on 16 vCPUs (AMD EPYC, Intel Xeon)."]}